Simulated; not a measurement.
{"formula": "YBiO3", "space_group": "R3c", "property": "point defect", "of": {"defect": "Mg on Y's site"}, "method": {"name": "DD-RSH-CAM supercell at one k-point, with the atoms held where r²SCAN left them after a search in PBEsol, and corrected for its size", "program": "VASP 6.6.1, with our DFT code for the band gap and the permittivities, and pydefect 0.10.1 for the correction", "known_error": "Four deep acceptors' levels were 0.4 to 1.2 eV deeper than measured."}, "notes": ["Charges from +3 to −1 were calculated, in a supercell of 60 atoms whose images lie 10.5 Å apart. There, at one mean-value k-point, away from Γ, VASP relaxed 16 defect structures with PBEsol, and then, with r²SCAN, the best at each charge that the defect held. A relaxation stops, often at its first step in the second functional, once it is predicted to gain under 4 meV more in the first or 8 meV in the second, and that gain is counted. One that runs out of steps may have up to 50 meV left. The size correction (after Kumagai and Oba) uses a static permittivity of 21 to 26 by axis.", "VASP then ran DD-RSH-CAM on four of the defect's structures and on the perfect cell, with the atoms held. Those are the states that were stable in r²SCAN or might become so, and the hybrid hasn't tested any other charge. The valence-band top is the perfect cell's highest level, moved by r²SCAN's step from its k-point to the true top, and the gap of 5.1 eV is DD-RSH-CAM's by our DFT code. These values leave out spin–orbit coupling, which narrows the ground state's gap by 0.46 eV. DD-RSH-CAM's share of exact exchange falls from 100% at short range to 20% at long range, which is the inverse of the crystal's electronic permittivity, and is half way between at 0.4 Å.", "This Mg has no valence electron left to give once the defect's charge is −1, so at +3 the further holes are on the host's atoms. Only the nearest neighbours are listed, so longer bonds may be left out.", "In our tests on nine oxides of Zn, Cd or main-group metals, DD-RSH-CAM's gap was always wider than the measured one, by 0.7 eV on average. So this gap may be too wide, and levels may lie nearer one edge or both than is given.", "The remaining notes are on the crystal's structure and ground state.", "With spin–orbit coupling a gap in r²SCAN is usually too narrow, so it needn't be nearer the real one than the gap without."], "caution": "Some of these results are doubtful; see the notes after them.", "values": {"host_band_gap_eV": 5.06, "stable_charges": null, "transition_levels": [{"charges": "+3/-1", "above_valence_band_eV": null, "below_conduction_band_eV": null}]}, "structure": {"cell": {"a": 6.055, "c": 15.025}, "sites": [["Y", "6a", 0, 0, 0], ["Bi", "6a", 0, 0, 0.2119], ["O", "18b", 0.0464, 0.2907, 0.1118]], "relaxed_in": "r²SCAN", "starting_structure": "a calculated one from the Materials Project"}, "ground_state": {"method": "r²SCAN", "program": "our DFT code", "energy_above_hull_meV_per_atom": 65, "magnetic_order": "none"}, "notes_on_the_results": {"notes": ["As the Fermi level rises through the gap, the defect's charge seems to go from +3 to −1. (+3/−1) isn't settled: at a charge of 0, the search for a trapped hole found only one that has at most a quarter of its orbital on any one atom, and whose depth this method can't give. Such a carrier can still be a small polaron that one atom shares with its neighbours. By r²SCAN or r²SCAN+rVV10, with the self-interaction taken out, most that we examined had over two thirds of their orbital on seven atoms. Whatever that state's energy, the charges +1 and −1 cross 1.17 eV above the valence-band top and 3.89 eV below the conduction-band bottom, so the acceptor level is at least that deep. The charge of +3 may not be stable at all, since the state at a charge of 0 may lie lower.", "Counting from the valence-band top, the study from r²SCAN's energies, in HSE06's gap of 4.3 eV, has (+3/−1) unsettled at 0.95 eV.", "At a charge of −1, it has 6 O at 2.11 to 2.30 Å, where Y had 6 O at 2.22 to 2.35 Å. At a charge of +3, it has 6 O at 2.07 to 2.47 Å, where Y had 6 O at 2.22 to 2.35 Å.", "At a charge of +1, DD-RSH-CAM leaves a force of 1.3 eV/Å, net of any in the perfect cell, on an atom of a localised state that misses being stable by 0.09 eV, so that state might gain up to some tenths of an eV by relaxing.", "These further numbers aren't settled. By DD-RSH-CAM's own states, at +3, +2, +1 and −1, (+3/−1) lies 1.21 eV above the valence-band top.", "The remaining notes are on the crystal's structure and ground state.", "Another structure of this formula, one built by analogy in space group C2/c, lies 14 meV per atom below the crystal.", "Without spin–orbit coupling, a wide gap in r²SCAN of an oxide of Bi is typically within about 10% of the measured edge of absorption."]}, "run_times": {"this_property": ["Our DFT code, r²SCAN DFPT permittivity and Born charges with their ground state (10 atoms, 4×4×4 k-mesh, further k-points of its own for the field's response): 30 s on 4 vCPUs (AMD EPYC).", "Our DFT code, RPA@r²SCAN dielectric matrix at one q-point with its ground state (10 atoms, 4 k-points, 663 empty bands, 150 eV screening cutoff): 12 s on 16 vCPUs (AMD EPYC).", "Our DFT code, DD-RSH-CAM single point (10 atoms, 3×3×3 k-mesh): 17 s on 16 vCPUs (AMD EPYC).", "Our DFT code, DD-RSH-CAM's screened stand-in single point with band energies (10 atoms, 3×3×3 k-mesh, bands at 4 k-points): 48 s on 16 vCPUs (AMD EPYC).", "Our DFT code, r²SCAN single point (10 atoms, 4×4×4 k-mesh): 9 s on 4 vCPUs (Intel Xeon Platinum 8488C).", "Our DFT code, HSE06 single point with band energies (10 atoms, 3×3×3 k-mesh, bands at 4 k-points): 24 s on 16 vCPUs (AMD EPYC).", "Our DFT code, r²SCAN single point with band energies (10 atoms, 5×5×5 k-mesh, bands at 4 k-points): 8 s on 4 vCPUs (AMD EPYC).", "Our DFT code, r²SCAN DFPT Γ-point phonons, permittivity and Born charges with their ground state (10 atoms, 4×4×4 k-mesh, further k-points of its own for the field's response): 20 s on 16 vCPUs (AMD EPYC).", "pydefect, finite-size charge corrections, 28 runs: 2 to 4 s each on 4 vCPUs (AMD EPYC), summing to 79 s.", "Its runs, timed or not, include those on the perfect crystal, and the semilocal search for the defect's structures."]}}